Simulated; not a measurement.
{"series": "S on C's site in different crystals, at a charge of +2, as a scatterer of heat", "what_changes": "the host, in order of its own conductivity", "about": "These values are gathered from the members' own records, and the series may have further members that aren't given here. A pair of members is compared in the methods that have both. The methods disagree on it if two put it in opposite orders, each by more than any stated margin, and it's otherwise too close to tell if one is within that margin. Signs are counted likewise. A percentage is null where the mean size is within the margin. Agreement between methods doesn't show that they're right.", "quantities": [{"quantity": "the thermal resistivity that 1e20 defects per cm³ add at 300 K, in m K/kW", "methods_and_checks": ["Each value is from VASP's force constants in that method, our T-matrix for one defect, and phono3py's Boltzmann equation, with our own sum over the three lowest branches. HSE06 and PBEsol take part of their force constants from r²SCAN, so the three aren't independent. Scattering by free carriers is left out, and for dopants that give them the measured added resistivity is typically four times r²SCAN's. For other impurities r²SCAN's is typically off by a factor of 1.6, either way. Both missed our pass mark of 1.5. Defects nearly always lower the conductivity, so the tally of signs says little here."], "members": [{"member": "4H-SiC", "note": "It's at 2b (0.3333, 0.6667, 0.4381).", "r²SCAN": 1.29, "HSE06": 1.29, "PBEsol": 1.42}, {"member": "3C-SiC", "r²SCAN": 1.31, "HSE06": 1.32, "PBEsol": 1.47}, {"member": "diamond", "r²SCAN": 0.675, "HSE06": 0.6, "PBEsol": 0.672}], "agreement": {"all methods": {"on_each_member's_sign": {"agree": 3, "disagree": 0}, "on_each_pair's_order": {"agree": 3, "disagree": 0}}, "HSE06 against r²SCAN": {"on_each_member's_sign": {"agree": 3, "disagree": 0}, "on_each_pair's_order": {"agree": 3, "disagree": 0}, "mean_difference": -0.0217, "mean_absolute_difference_as_percent_of_the_mean_size": 2.6, "mean_absolute_difference_in_changes_between_members_as_percent_of_their_mean_size": 13.4}, "PBEsol against r²SCAN": {"on_each_member's_sign": {"agree": 3, "disagree": 0}, "on_each_pair's_order": {"agree": 3, "disagree": 0}, "mean_difference": 0.0957, "mean_absolute_difference_as_percent_of_the_mean_size": 8.9, "mean_absolute_difference_in_changes_between_members_as_percent_of_their_mean_size": 25.7}}}, {"quantity": "the fall in the conductivity, as a mean over directions, at 300 K with 1e20 defects per cm³, in per cent", "methods_and_checks": ["Each value is from VASP's force constants in that method, our T-matrix for one defect, and phono3py's Boltzmann equation, with our own sum over the three lowest branches. HSE06 and PBEsol take part of their force constants from r²SCAN, so the three aren't independent. Scattering by free carriers is left out, and for dopants that give them the measured added resistivity is typically four times r²SCAN's. For other impurities r²SCAN's is typically off by a factor of 1.6, either way. Both missed our pass mark of 1.5. Defects nearly always lower the conductivity, so the tally of signs says little here."], "members": [{"member": "4H-SiC", "note": "It's at 2b (0.3333, 0.6667, 0.4381).", "r²SCAN": 34.7, "HSE06": 36.9, "PBEsol": 37.0}, {"member": "3C-SiC", "r²SCAN": 38.5, "HSE06": 40.5, "PBEsol": 40.5}, {"member": "diamond", "r²SCAN": 60.3, "HSE06": 60.1, "PBEsol": 59.9}], "agreement": {"margin": 1.0, "all methods": {"on_each_member's_sign": {"agree": 3, "disagree": 0}, "on_each_pair's_order": {"agree": 3, "disagree": 0}}, "HSE06 against r²SCAN": {"on_each_member's_sign": {"agree": 3, "disagree": 0}, "on_each_pair's_order": {"agree": 3, "disagree": 0}, "mean_difference": 1.33, "mean_absolute_difference_as_percent_of_the_mean_size": 3.3, "mean_absolute_difference_in_changes_between_members_as_percent_of_their_mean_size": 9.4}, "PBEsol against r²SCAN": {"on_each_member's_sign": {"agree": 3, "disagree": 0}, "on_each_pair's_order": {"agree": 3, "disagree": 0}, "mean_difference": 1.3, "mean_absolute_difference_as_percent_of_the_mean_size": 3.5, "mean_absolute_difference_in_changes_between_members_as_percent_of_their_mean_size": 10.5}}}, {"quantity": "the guest's mean stiffness against being moved alone, as a change in per cent from that of the atom that it replaces", "methods_and_checks": ["Each value is from VASP's force constants in that method, our T-matrix for one defect, and phono3py's Boltzmann equation, with our own sum over the three lowest branches. HSE06 and PBEsol take part of their force constants from r²SCAN, so the three aren't independent. Scattering by free carriers is left out, and for dopants that give them the measured added resistivity is typically four times r²SCAN's. For other impurities r²SCAN's is typically off by a factor of 1.6, either way. Both missed our pass mark of 1.5."], "members": [{"member": "4H-SiC", "note": "It's at 2b (0.3333, 0.6667, 0.4381).", "r²SCAN": -22.0, "HSE06": -23.0, "PBEsol": -24.0}, {"member": "3C-SiC", "r²SCAN": -21.0, "HSE06": -22.0, "PBEsol": -23.0}, {"member": "diamond", "r²SCAN": 6.0, "HSE06": 5.0, "PBEsol": 4.0}], "agreement": {"margin": 2.0, "all methods": {"on_each_member's_sign": {"agree": 3, "disagree": 0}, "on_each_pair's_order": {"agree": 2, "disagree": 0, "too_close_to_tell": 1}}, "HSE06 against r²SCAN": {"on_each_member's_sign": {"agree": 3, "disagree": 0}, "on_each_pair's_order": {"agree": 2, "disagree": 0, "too_close_to_tell": 1}, "mean_difference": -1.0, "mean_absolute_difference_as_percent_of_the_mean_size": 6.1, "mean_absolute_difference_in_changes_between_members_as_percent_of_their_mean_size": 0.0}, "PBEsol against r²SCAN": {"on_each_member's_sign": {"agree": 3, "disagree": 0}, "on_each_pair's_order": {"agree": 2, "disagree": 0, "too_close_to_tell": 1}, "mean_difference": -2.0, "mean_absolute_difference_as_percent_of_the_mean_size": 12.2, "mean_absolute_difference_in_changes_between_members_as_percent_of_their_mean_size": 0.0}}}]}